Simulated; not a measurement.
{"formula": "V3F10", "space_group": "Pmma", "property": "orbital make-up of the electronic states", "method": {"name": "r²SCAN+U (U = 1 eV on V), with Löwdin's projections of the states", "program": "our DFT code", "known_error": "In our tests on eleven compounds of Cr to Ni, VASP's U, which acts on other orbitals than our DFT code's, gave the d states 1 to 9 points more of the valence edge, in one made the lowest empty state another band's, and moved the d states' centre up by up to 0.4 eV and the anion's p down by up to 0.6 in the five where those were compared, while another choice of orbitals often changes a share by 10 to 60% of itself."}, "notes": ["Our DFT code projects the states on free atoms' orbitals, made orthogonal by Löwdin's method, and our own script averages over energy, so counts and shares are approximate.", "A shell's centre is the mean energy of the middle 80% of its filled states, over all its element's atoms, and its marks are the means around their 10% and 90% points. Its count includes its share of the bonds, so a formally empty shell has one too.", "What a shell has below the lowest energy that is counted, as in the 2s bands of N, O and F, is left out, so its count can be short.", "Energies are from the Fermi level, and states are counted down to −12 eV. A shell may have gaps between its marks, so its centre is a mean and needn't be a level. Weight in a distant band can pull a mark far out, and the centre too.", "The U lowers the filled states of the shell that it acts on and raises the empty ones, so these figures depend on its size.", "Densities of states are of both spins, and are converged to about 5%, except beside narrow peaks and in dips. Those at the Fermi level are averaged over about 0.1 eV, so beside a steep edge they take in its tail.", "The rest of the states lies in shells that aren't named, such as most elements' outer s, or in no orbital, as between the atoms. Most metals' empty p shells aren't projected on, so their neighbours' counts and shares take in part of that weight.", "The remaining notes are on the crystal's structure and ground state.", "r²SCAN+U can choose the wrong magnetic order, or give one to a crystal that really has none."], "caution": "The crystal's structure or ground state is in some doubt; see the notes after the results.", "structure": {"cell": {"a": 7.481, "b": 7.089, "c": 6.324}, "sites": [["V", "2a", 0, 0, 0], ["V", "4h", 0, 0.2736, 0.5], ["F", "2c", 0, 0, 0.5], ["F", "2e", 0.25, 0, 0.0798], ["F", "4j", 0.0504, 0.5, 0.6656], ["F", "4k", 0.25, 0.2709, 0.4226], ["F", "8l", 0.0508, 0.1904, 0.8016]], "relaxed_in": "r²SCAN+U (U = 1 eV on V)", "starting_structure": "a calculated one from the Materials Project"}, "values": {"filled_shells": {"V 3d": {"electrons_per_atom": 2.8, "centre_eV": -3.27, "lower_mark_eV": -6.8, "upper_mark_eV": -0.3}, "F 2p": {"electrons_per_atom": 5.6, "centre_eV": -4.95, "lower_mark_eV": -6.8, "upper_mark_eV": -3.5}}, "states_at_the_fermi_level_per_eV_per_atom": 0.26, "mean_states_per_eV_per_atom_in_ranges_from_the_fermi_level": {"−1.5 to 0 eV": 0.26, "−0.3 to 0 eV": 0.28, "0 to 0.3 eV": 0.22, "0 to 1.5 eV": 0.11}, "shares_at_the_fermi_level_percent": {"V 3d": 76, "F 2p": 21, "the rest": 2}, "states_at_the_fermi_level_per_eV_per_atom_of_its_element": {"V 3d": 0.86, "F 2p": 0.072}}, "ground_state": {"method": "r²SCAN+U", "program": "our DFT code", "energy_above_hull_meV_per_atom": 55, "magnetic_order": "ferromagnetic", "kind_of_order_is_decided_in_this_method": false}, "notes_on_the_results": {"notes": ["Within 1.5 eV of the Fermi level the density of states, per eV and atom and averaged over about 0.1 eV, is highest (0.45) at −0.45 eV. It stays above half of that from −0.93 to +0.18 eV. Unaveraged, it is under 0.002, as in a gap or a very light band, from about +0.43 to +0.98 eV.", "The remaining notes are on the crystal's structure and ground state.", "The crystal's relaxation began in space group P222_1 with 26 atoms in the primitive cell, and ended within 0.03 Å of the higher symmetry of space group Pmma.", "The magnetic order is undecided, since the lowest states are too close to rank with confidence.", "The electrons with a U may settle in several states, and this is the lowest that a search found in this cell.", "The ground state's Fermi level lies about 0.4 eV below a gap of about 0.6 eV, with 2 holes between them for every 26 atoms.", "The crystal comes out as a metal with its U, which suits insulators: a U favours moments, and an order of charges or orbitals that would open a gap can be missed."]}, "run_times": {"this_property": ["Our DFT code, r²SCAN+U single point with density of states (26 atoms, 150 k-points, 990-point k-mesh for the density of states, spin-polarised): 2.0 min on 16 vCPUs (AMD EPYC)."]}}